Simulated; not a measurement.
{"formula": "Sr3Pt4In4", "space_group": "Immm", "property": "orbital make-up of the electronic states", "method": {"name": "r²SCAN, with Löwdin's projections of the states", "program": "our DFT code", "known_error": "In our tests on 61 crystals, our DFT code and VASP agreed within 0.05 eV on a centre and 1 point on a share nine times in ten, but another choice of orbitals often changes a share by 10 to 60% of itself, and typically moves a centre by 0.1 eV, or by 0.3 for an early metal's d and 0.7 for a metal's p."}, "notes": ["Our DFT code projects the states on free atoms' orbitals, made orthogonal by Löwdin's method, and our own script averages over energy, so counts and shares are approximate.", "A shell's centre is the mean energy of the middle 80% of its filled states, over all its element's atoms, and its marks are the means around their 10% and 90% points. Its count includes its share of the bonds, so a formally empty shell has one too.", "Energies are from the Fermi level, and states are counted down to −12 eV, or −17 for In 5s and In 5p. A shell may have gaps between its marks, so its centre is a mean and needn't be a level. Weight in a distant band can pull a mark far out, and the centre too.", "Densities of states are of both spins, and are converged to about 5%, except beside narrow peaks and in dips. Those at the Fermi level are averaged over about 0.1 eV, so beside a steep edge they take in its tail.", "The rest of the states lies in shells that aren't named, such as most elements' outer s, or in no orbital, as between the atoms. Most metals' empty p shells aren't projected on, so their neighbours' counts and shares take in part of that weight.", "The empty d shell of Sr is projected on for the shares, and not for the counts.", "The d shell of Sr is wide enough to take in part of the neighbours' states, so its weight at the Fermi level can be too high.", "These states are calculated without spin–orbit coupling, which would split In 5p and Pt 5d."], "values": {"filled_shells": {"Pt 5d": {"electrons_per_atom": 9.3, "centre_eV": -2.88, "lower_mark_eV": -3.9, "upper_mark_eV": -1.9}, "In 5s": {"electrons_per_atom": 1.3, "centre_eV": -5.68, "lower_mark_eV": -8.1, "upper_mark_eV": -1.3}, "In 5p": {"electrons_per_atom": 2.2, "centre_eV": -2.93, "lower_mark_eV": -6.2, "upper_mark_eV": -0.4}}, "states_at_the_fermi_level_per_eV_per_atom": 0.43, "mean_states_per_eV_per_atom_in_ranges_from_the_fermi_level": {"−1.5 to 0 eV": 0.37, "−0.3 to 0 eV": 0.42, "0 to 0.3 eV": 0.4, "0 to 1.5 eV": 0.43}, "shares_at_the_fermi_level_percent": {"In 5p": 47, "Sr 4d": 19, "Pt 5d": 17, "In 5s": 5, "the rest": 11}, "states_at_the_fermi_level_per_eV_per_atom_of_its_element": {"Sr 4d": 0.3, "Pt 5d": 0.2, "In 5s": 0.063, "In 5p": 0.56}}, "structure": {"cell": {"a": 4.37, "b": 7.893, "c": 15.084}, "sites": [["Sr", "2a", 0, 0, 0], ["Sr", "4j", 0.5, 0, 0.3843], ["Pt", "4h", 0, 0.2018, 0.5], ["Pt", "4i", 0, 0, 0.2206], ["In", "8l", 0, 0.3021, 0.3264]], "relaxed_in": "r²SCAN", "starting_structure": "a calculated one from the Alexandria database"}, "ground_state": {"method": "r²SCAN", "program": "our DFT code", "energy_above_hull_meV_per_atom": 0, "magnetic_order": "none"}, "notes_on_the_results": {"notes": ["Within 1.5 eV of the Fermi level the density of states, per eV and atom and averaged over about 0.1 eV, is highest (0.55) at +1.10 eV. Within 1.5 eV of the Fermi level it is lowest (0.27) at −1.20 eV."]}, "run_times": {"this_property": ["Our DFT code, r²SCAN single point with density of states, 2 runs (11 atoms, 9×9×9 k-mesh, 16×16×16 k-mesh for the density of states): 85 s to 1.7 min each on 16 vCPUs (AMD EPYC).", "Of these, the runs added for the analysis of the shells (methods run: r²SCAN) used 27 vCPU-minutes.", "Of these, the runs added for the analysis of the Fermi level (methods run: r²SCAN) used 23 vCPU-minutes.", "A calculation may also rest on runs that weren't added for it."]}}